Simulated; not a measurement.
{"series": "Ar between the atoms in different crystals, at a charge of 0, as a scatterer of heat", "what_changes": "the host, in order of its own conductivity", "about": "These values are gathered from the members' own records, and the series may have further members that aren't given here. A pair of members is compared in the methods that have both. The methods disagree on it if two put it in opposite orders, each by more than any stated margin, and it's otherwise too close to tell if one is within that margin. Signs are counted likewise. A percentage is null where the mean size is within the margin. Agreement between methods doesn't show that they're right.", "quantities": [{"quantity": "the thermal resistivity that 1e20 defects per cm³ add at 300 K, in m K/kW", "methods_and_checks": ["Each value is from VASP's force constants in that method, our T-matrix for one defect, and phono3py's Boltzmann equation, with our own sum over the three lowest branches. HSE06 and PBEsol take part of their force constants from r²SCAN, so the three aren't independent. Scattering by free carriers is left out, and for dopants that give them the measured added resistivity is typically four times r²SCAN's. For other impurities r²SCAN's is typically off by a factor of 1.6, either way. Both missed our pass mark of 1.5. Defects nearly always lower the conductivity, so the tally of signs says little here."], "members": [{"member": "Si", "r²SCAN": 6.04, "HSE06": 5.48, "PBEsol": 6.32}, {"member": "diamond", "r²SCAN": 1.41, "HSE06": 1.24, "PBEsol": 1.4}], "agreement": {"all methods": {"on_each_member's_sign": {"agree": 2, "disagree": 0}, "on_each_pair's_order": {"agree": 1, "disagree": 0}}, "HSE06 against r²SCAN": {"on_each_member's_sign": {"agree": 2, "disagree": 0}, "on_each_pair's_order": {"agree": 1, "disagree": 0}, "mean_difference": -0.365, "mean_absolute_difference_as_percent_of_the_mean_size": 9.8, "mean_absolute_difference_in_changes_between_members_as_percent_of_their_mean_size": 8.4}, "PBEsol against r²SCAN": {"on_each_member's_sign": {"agree": 2, "disagree": 0}, "on_each_pair's_order": {"agree": 1, "disagree": 0}, "mean_difference": 0.135, "mean_absolute_difference_as_percent_of_the_mean_size": 3.9, "mean_absolute_difference_in_changes_between_members_as_percent_of_their_mean_size": 6.3}}}, {"quantity": "the fall in the conductivity, as a mean over directions, at 300 K with 1e20 defects per cm³, in per cent", "methods_and_checks": ["Each value is from VASP's force constants in that method, our T-matrix for one defect, and phono3py's Boltzmann equation, with our own sum over the three lowest branches. HSE06 and PBEsol take part of their force constants from r²SCAN, so the three aren't independent. Scattering by free carriers is left out, and for dopants that give them the measured added resistivity is typically four times r²SCAN's. For other impurities r²SCAN's is typically off by a factor of 1.6, either way. Both missed our pass mark of 1.5. Defects nearly always lower the conductivity, so the tally of signs says little here."], "members": [{"member": "Si", "r²SCAN": 49.0, "HSE06": 47.9, "PBEsol": 44.6}, {"member": "diamond", "r²SCAN": 76.1, "HSE06": 75.7, "PBEsol": 75.6}], "agreement": {"margin": 1.0, "all methods": {"on_each_member's_sign": {"agree": 2, "disagree": 0}, "on_each_pair's_order": {"agree": 1, "disagree": 0}}, "HSE06 against r²SCAN": {"on_each_member's_sign": {"agree": 2, "disagree": 0}, "on_each_pair's_order": {"agree": 1, "disagree": 0}, "mean_difference": -0.75, "mean_absolute_difference_as_percent_of_the_mean_size": 1.2, "mean_absolute_difference_in_changes_between_members_as_percent_of_their_mean_size": 2.6}, "PBEsol against r²SCAN": {"on_each_member's_sign": {"agree": 2, "disagree": 0}, "on_each_pair's_order": {"agree": 1, "disagree": 0}, "mean_difference": -2.45, "mean_absolute_difference_as_percent_of_the_mean_size": 3.9, "mean_absolute_difference_in_changes_between_members_as_percent_of_their_mean_size": 14.4}}}]}